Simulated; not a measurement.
{"formula": "V3Cr2B6", "space_group": "Cmmm", "property": "optical response and colour of a metal", "method": {"name": "r²SCAN", "program": "dft", "known_error": "In our tests on 21 metals, its reflectance near 633 nm missed the measured one by 4 percentage points in the median, but by 19 to 28 in copper, TiN and AuAl₂, and in an earlier test by 38 in VN."}, "notes": ["The spectrum is that of independent particles, without local fields or spin–orbit coupling. The free electrons' damping isn't calculated, but taken as 0.1 eV. The transitions between bands are smeared by 0.1 eV, and their lifetimes, which would smooth peaks and dips, are left out.", "A reflectance is a flat surface's at normal incidence, and the colour is that of its mirror reflection in daylight. They and ε are means over polarisations. The film is free-standing and has that mean ε, and the sunlight is AM1.5G. The sphere is far smaller than the wavelength, and a value for a range is a mean over photon energy. The dip is the lowest clear local minimum from 390 to 750 nm, and its place is only rough.", "The lowest plasmon is taken as the first energy at which ε₁ rises through zero with an ε₂ under 2, or under 5 if that zero is sharp.", "The remaining notes are on the crystal's structure and ground state.", "r²SCAN puts the magnetic metals Cr, Fe and Co too low in energy beside many of their compounds, so one that has been made can seem unstable, most of all where that element is among its competing phases."], "structure": {"cell": {"a": 2.948, "b": 20.958, "c": 2.972}, "sites": [["V", "2a", 0, 0, 0], ["V", "4j", 0, 0.1939, 0.5], ["Cr", "4i", 0, 0.3831, 0], ["B", "4i", 0, 0.2741, 0], ["B", "4j", 0, 0.0858, 0.5], ["B", "4j", 0, 0.4587, 0.5]], "relaxed_in": "r²SCAN", "starting_structure": "a calculated one, made by putting other elements into a structure from the Materials Project or the Crystallography Open Database and relaxing it with the learned potential PET-OMat"}, "values": {"unscreened_plasma_energy_of_free_electrons_eV": 4.23, "least_unscreened_plasma_energy_over_polarisations_eV": 3.69, "polarisation_of_plasmon_and_onset": "along c", "lowest_plasmon_eV": null, "interband_onset_eV": null, "reflectance_percent": {"450 nm": 45, "550 nm": 51, "633 nm": 54, "650 nm": 54}, "permittivity_at_633_nm": {"ε1": 1.3, "ε2": 20}, "dip_in_reflectance": {"wavelength_nm": 460, "reflectance_percent": 45}, "interband_ε2": {"0.5 eV": 86, "0.75 eV": 49, "1 eV": 39, "1.25 eV": 32, "1.5 eV": 24, "2 eV": 20, "3 eV": 16, "5 eV": 10}, "colour_CIELAB": {"L*": 77, "a*": 0, "b*": 6, "C*": 6}, "sunlight_absorbed_by_an_opaque_piece_percent": 41, "daylight_through_a_10_nm_film_percent": 24, "width_of_hyperbolic_range_eV": 0.0, "absorption_of_a_small_sphere_in_water_um2_per_um3": {"400 to 700 nm": 14, "700 to 1350 nm": 5.3}, "mean_interband_ε2_from_800_to_2500_nm": 42}, "ground_state": {"method": "r²SCAN", "program": "dft", "energy_above_hull_meV_per_atom": 16, "magnetic_order": "none"}, "notes_on_the_results": {"notes": ["The free electrons' plasma energy is 4.23 eV (4.4 along a, 3.7 along b and 4.5 along c). The plasmon is given for light polarised along c, where the crystal conducts best. That polarisation's ε₁ first rises through zero at 1.76 eV, but with an ε₂ of 21 that is too damped to count as a plasmon. That polarisation has no plasmon up to 24 eV.", "For light polarised along c, the ε₂ of the transitions between bands is already over 1 at 0.3 eV, the lowest energy that is looked at, so no onset is given.", "At 633 nm, by axis, ε is −3.3 + 16i along a, 4.7 + 22i along b and 2.3 + 23i along c. Depending on the polarisation, it reflects 55% along a, 52% along b and 54% along c, a contrast of 2 points by the unrounded values.", "The absorption of a small sphere of it in water has no strong, clear peak between 0.5 and 5 eV, but rises to 48 μm² per μm³ by 5 eV. The sphere's plasmon needs ε₁ near −3.5 and a small ε₂.", "From 3.49 eV to 4.64 eV, ε₁ is negative for one polarisation and positive for another, and that is the widest of several such stretches. But to count as hyperbolic it has to be larger in size than ε₂ in both, and no such range is 0.05 eV wide. Within that stretch it comes nearest at 3.75 eV, where ε is 1.2 + 14i along a, 2.1 + 13i along b and −2.6 + 15i along c."]}, "run_times": {"this_property": ["r²SCAN single point with independent-particle optics (11 atoms, 720 k-points, 360-point k-mesh for the optics, 104 bands, k·p interpolation between the k-points): 90 s on 4 vCPUs (AMD EPYC)."]}}